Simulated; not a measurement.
{"formula": "Tl2Ag2MnO6", "space_group": "C2/m", "property": "relaxed structure and formation energy", "method": {"name": "r²SCAN", "program": "our DFT code", "known_error": "On oxides and halides in our tests, it missed measured formation enthalpies by 0.07 eV per atom and volumes by 1% on average. Its competing phases and elements may have used any of our builds. Put on one zero, their energies agreed within 0.13 meV per atom in nine of ten, but about one magnetic run in fifty ended in another state."}, "notes": ["A learned potential took the relaxation's first steps, and DFT finished it. No distortion of lower symmetry was looked for, except any that an order of spins or orbitals brings, so the crystal may be unstable against one.", "The values with spin–orbit coupling rest on a further run, with no atom moved and the spins started along c. All the others leave it out. In our tests on six compounds, our DFT code and VASP differed by 0.01 eV per atom on average in the coupling's effect on the formation energy.", "The hull is built from a list of measured and predicted phases of these elements, in the same method. Most of those were relaxed by a learned potential and then loosely by DFT, which in a few left the potential's cell as it was.", "In our tests the cohesive energies of 22 transition metals missed by 0.4 eV per atom on average, and a compound carries its elements' errors in proportion.", "Without spin–orbit coupling, which lowers free atoms of Tl, Pb, Bi and Po, the cohesive energy is too high.", "A label such as O1 counts that element's sites, in the structure's order.", "Our list of phases has no other structure of this formula, so none was compared.", "Its gap is called direct or indirect in the zone of the magnetic cell, which is twice as large as the crystal's primitive cell and folds its bands.", "r²SCAN can choose the wrong magnetic order, or give one to a crystal that really has none."], "caution": "Some of these results are doubtful; see the notes after them.", "values": {"formation_energy_eV_per_atom": -0.886, "energy_above_hull_meV_per_atom": 73, "cohesive_energy_eV_per_atom": 3.63, "band_gap_eV": 0.41, "gap_is_direct": false, "least_direct_gap_eV": 0.48, "density_g_per_cm3": 7.63, "volume_Å3_per_atom": 15.35, "magnetic_order": "antiferromagnetic", "kind_of_order_is_decided_in_this_method": true, "net_moment_μB_per_formula_unit": 0.0, "formation_energy_with_spin_orbit_eV_per_atom": -0.867, "band_gap_with_spin_orbit_eV": 0.4, "dimensions_of_bonding": 3, "is_polar": false, "nearest_neighbours_Å": {"Mn–O": 1.89, "Ag–O": 2.09, "Tl–O": 2.24}, "neighbours": {"Tl": "6 O (2 at 2.24, 2 at 2.28 and 2 at 2.34 Å) [TlO₆ octahedron, angles 71 to 103°]", "Ag": "2 O at 2.09 Å (177° apart) and 1 Ag at 2.92 Å [2 more O at 3.06 Å]", "Mn": "6 O (2 at 1.89 and 4 at 1.93 Å) [MnO₆ octahedron, angles 86 to 94°]", "O1": "1 Mn at 1.89 Å and 2 Tl at 2.24 Å", "O2": "1 Mn at 1.93 Å, 1 Ag at 2.09 Å and 2 Tl at 2.28 and 2.34 Å"}, "shortest_distances_of_other_pairs_Å": {"Tl–Tl": 3.18, "Tl–Mn": 3.24, "Ag–Mn": 3.4, "Tl–Ag": 3.57}, "lowest_mixture_of_other_formulas": [{"formula": "Ag4Mn3O8", "space_group": "R32", "share_of_atoms": 0.455, "formation_energy_eV_per_atom": -1.293, "structure_is_from": "the Materials Project"}, {"formula": "Tl2O3", "space_group": "Ia-3", "share_of_atoms": 0.303, "formation_energy_eV_per_atom": -0.783, "structure_is_from": "the Materials Project"}, {"formula": "TlAgO2", "space_group": "P6_3/mmc", "share_of_atoms": 0.242, "formation_energy_eV_per_atom": -0.553, "structure_is_from": "the Materials Project"}], "energy_above_that_mixture_meV_per_atom": 73}, "structure": {"cell": {"a": 5.652, "b": 9.726, "c": 6.146, "beta": 92.02}, "sites": [["Tl", "4g", 0, 0.3364, 0], ["Ag", "4h", 0, 0.1499, 0.5], ["Mn", "2a", 0, 0, 0], ["O", "4i", 0.2904, 0, 0.163], ["O", "8j", 0.1267, 0.1452, 0.8242]], "relaxed_in": "r²SCAN", "before_relaxation": {"source": "a calculated one from the Alexandria database", "space_group": "C2/m", "cell": {"a": 5.768, "b": 9.89, "c": 6.321, "beta": 94.74}, "sites": [["Tl", "4g", 0, 0.3368, 0], ["Ag", "4h", 0, 0.1497, 0.5], ["Mn", "2a", 0, 0, 0], ["O", "4i", 0.3026, 0, 0.1603], ["O", "8j", 0.1175, 0.1474, 0.8251]]}}, "notes_on_the_results": {"notes": ["Through its 6 O, Tl shares edges with 3 Tl and 3 Mn. Through its 6 O, Mn shares edges with 6 Tl. That count leaves out Ag.", "The formation energy is relative to hcp Tl, fcc Ag, antiferromagnetic δ-Mn (lower in r²SCAN than its usual form) and O₂ molecules.", "A non-collinear magnetic order, of which none was calculated, is likely to be lower.", "Spin–orbit coupling changes the gap by at most a third, and on average narrows the direct gaps by under a third of the least one, so the bands are taken not to be inverted by it.", "Without a U, the gap in r²SCAN of a compound with moments on an open d shell can be several times too narrow."]}, "run_times": {"relaxation_and_ground_state": ["The learned potential PET-OMat, first guess at the structure, which DFT may not use (11 atoms): 7 s on 4 vCPUs (Intel Xeon).", "Our DFT code, r²SCAN single point, 9 runs (11 atoms): from 8 s (72 k-points, light settings) to 19 s (90 k-points, spin-polarised, light settings) on 4 vCPUs (Intel Xeon), summing to 2.1 min.", "Our DFT code, r²SCAN single point, 12 runs (spin-polarised): from 7 s (22 atoms, 42 k-points, light settings) to 26 s (22 atoms, 120 k-points) on 16 vCPUs (Intel Xeon), summing to 2.6 min.", "Our DFT code, r²SCAN relaxation, 2 runs (spin-polarised): 22 s (11 atoms, 5×5×5 k-mesh, 8 steps) and 37 s (22 atoms, 60 k-points, 4 steps) on 16 vCPUs (Intel Xeon).", "Our DFT code, r²SCAN single point with band energies, 4 runs (22 atoms, spin-polarised): from 10 s (36 k-points, bands at 14 k-points) to 68 s (120 k-points, bands at 201 k-points) on 16 vCPUs (Intel Xeon), summing to 2.4 min.", "Our DFT code, r²SCAN+SOC single point with band energies, 2 runs (22 atoms, 36 k-points): 43 s (bands at 14 k-points) and 47 s (with a search for the band edges over many further k-points) on 16 vCPUs (Intel Xeon).", "Together these used 2.1 vCPU-hours."]}}